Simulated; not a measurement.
{"formula": "Cs2NaTbBr6", "space_group": "Fm-3m", "property": "band gap", "method": {"name": "HSE06, without phonons or spin–orbit coupling", "program": "our DFT code"}, "notes": ["Real 4f levels can lie within the gap, and absorb light below it.", "The remaining notes are on the crystal's structure and ground state.", "Tb is calculated as trivalent, with its 4f electrons held in the core, so their moment and levels are left out. Its PAW file is pslibrary's, regenerated with an added f projector that was set by agreement with VASP."], "values": {"band_gap_eV": 5.49, "gap_type": "direct", "valence_top_at": "Γ", "conduction_bottom_at": "Γ", "least_direct_gap_eV": 5.49}, "structure": {"cell": {"a": 11.227}, "sites": [["Cs", "8c", 0.25, 0.25, 0.25], ["Na", "4a", 0, 0, 0], ["Tb", "4b", 0.5, 0.5, 0.5], ["Br", "24e", 0.2528, 0, 0]], "relaxed_in": "r²SCAN+rVV10", "starting_structure": "a calculated one from the Open Quantum Materials Database"}, "ground_state": {"method": "r²SCAN+rVV10", "program": "our DFT code", "energy_above_hull_meV_per_atom": 0, "band_gap_eV": 4.76, "magnetic_order_without_4f_moments": "none"}, "notes_on_the_results": {"on_the_method": {"known_error": "In our tests on ten ionic halides to which it gave 4 to 6 eV, HSE06 was 1.1 to 2.6 eV narrower than the measured band gap."}}, "run_times": {"this_property": ["Our DFT code, HSE06 single point with band energies (10 atoms, 16 k-points, bands at 2 k-points): 30 s on 16 vCPUs (Intel Xeon)."]}}